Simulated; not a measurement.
{"material": "amorphous Sb₂₂Te₅₉Se₁₉", "nominal_atomic_percent": {"Sb": 22.0, "Se": 19.0, "Te": 59.0}, "how_its_cells_were_made": "A learned potential (a NEP) cooled 6 melts of about 100 atoms (starting temperature 1200 K) at 0.7 K/ps, under 0.3 GPa, and another, PET-MAD, annealed them. VASP, in r²SCAN+rVV10 without spin, then relaxed each glass's atoms and volume at 0 K. The melts were cooled under a load, which was chosen to bring six trial glasses near their measured densities. So fast a quench leaves more disorder than a real glass has, and the composition may really crystallise or unmix.", "cell": "Number 1 of 6. One cell's values scatter about the glass's.", "atoms_in_the_cell": {"Sb": 22, "Se": 19, "Te": 59}, "structure": {"method": "A learned potential's quench, last relaxed in r²SCAN+rVV10 by our DFT code.", "cubic_cell_side_angstrom": 15.08, "positions_angstrom": {"Sb": [[10.13, 14.86, 11.17], [14.69, 2.15, 1.31], [11.23, 4.68, 6.39], [2.39, 14.66, 5.09], [4.28, 3.49, 8.42], [7.86, 3.69, 3.85], [8.87, 11.32, 10.51], [5.37, 0.41, 11.54], [1.92, 5.66, 0.24], [4.07, 12.76, 8.85], [4.27, 12.13, 2.73], [7.66, 0.11, 14.6], [3.43, 4.37, 12.06], [9.76, 11.22, 1.53], [0.08, 12.01, 8.61], [5.41, 3.54, 0.73], [9.95, 7.05, 3.52], [3.57, 3.42, 4.86], [11.92, 1.78, 13.79], [13.26, 8.48, 14.08], [6.82, 14.9, 3.42], [13.58, 11.77, 1.71]], "Se": [[11.17, 14.39, 13.51], [1.15, 5.22, 12.88], [1.94, 10.39, 9.59], [3.43, 5.58, 9.78], [12.11, 1.88, 1.3], [11.38, 13.22, 1.81], [5.67, 4.94, 2.92], [2.78, 3.26, 0.82], [4.76, 5.12, 6.41], [5.13, 0.48, 14.28], [8.05, 1.52, 1.75], [7.96, 13.41, 11.83], [5.22, 0.05, 8.63], [10.64, 8.45, 13.62], [9.44, 5.39, 1.5], [2.26, 2.61, 7.05], [12.05, 5.48, 4.01], [10.91, 12.84, 9.75], [2.45, 12.09, 4.64]], "Te": [[13.5, 0.75, 10.33], [12.01, 8.94, 1.88], [3.89, 8.74, 14.9], [10.97, 7.94, 10.05], [10.27, 9.37, 6.09], [6.89, 3.78, 11.24], [13.61, 9.09, 11.05], [13.51, 15.01, 7.56], [12.05, 7.52, 7.56], [14.5, 14.66, 4.55], [15.08, 2.35, 4.2], [6.32, 9.86, 14.16], [8.45, 11.19, 4.28], [14.17, 10.94, 5.0], [10.21, 5.45, 11.68], [5.41, 5.87, 14.09], [3.91, 13.08, 11.69], [7.28, 12.84, 1.08], [3.91, 14.92, 2.34], [14.64, 13.25, 11.12], [9.37, 13.74, 4.86], [7.76, 7.99, 8.65], [5.01, 8.52, 7.68], [1.71, 14.29, 8.08], [0.33, 14.21, 1.58], [14.23, 4.8, 9.84], [10.78, 3.62, 9.64], [6.48, 1.88, 5.53], [0.94, 9.51, 2.07], [0.37, 7.33, 9.69], [8.79, 3.26, 13.17], [13.55, 11.39, 13.93], [5.83, 10.17, 11.45], [14.29, 5.24, 1.12], [14.75, 1.76, 13.18], [6.13, 8.34, 5.17], [12.7, 5.33, 13.88], [7.15, 11.5, 8.16], [11.94, 11.46, 6.68], [2.31, 8.93, 6.2], [10.86, 2.12, 4.99], [0.88, 10.65, 12.15], [3.56, 8.69, 3.76], [1.51, 5.3, 3.97], [7.44, 14.13, 7.21], [2.86, 1.75, 11.04], [5.16, 13.11, 5.65], [8.39, 5.81, 5.77], [7.98, 7.03, 0.16], [10.84, 0.8, 7.4], [0.75, 6.45, 6.39], [6.92, 7.56, 11.18], [14.04, 3.91, 7.24], [1.05, 14.57, 13.91], [8.14, 2.85, 8.96], [13.64, 8.35, 4.21], [9.71, 10.83, 13.54], [7.4, 8.82, 2.19], [2.5, 11.16, 0.44]]}}, "density": {"method": "The volume that VASP's r²SCAN+rVV10 gave after the learned potential's quench.", "known_error": "It was about 4% under the measured density in 32 chalcogenide glasses and films.", "g_per_cm3": 5.67}, "thermal_conductivity": {"method": "Calculated by the harmonic theory of Allen and Feldman, in r²SCAN+rVV10 without spin, by our plane-wave PAW DFT code. That relaxed the cell's atoms again at its volume, to 0.003 eV/Å, and found its force constants by perturbation theory, at 300 eV and Γ. They were interpolated to 4×4×4 wavevectors. The long-ranged forces of the Born charges are left out in this cell, where the filled and empty levels at that k-point, which may be a defect's, lie within 0.5 eV, and the levels there are smeared by 0.05 eV. A mode's diffusivity sums its couplings to the others by the heat flux, and we gave that sum's delta function a Gaussian's standard deviation of 0.27 meV, which is four spacings of the lower half of the modes. The modes have Bose–Einstein statistics, and the structure is frozen at every temperature. Anharmonicity, the long free paths of sound waves, any electrons' heat and a film's interfaces are left out.", "known_error": "It usually reads low, and it failed its check on changes. For about 35 chalcogenide glasses and films at room temperature, it gave a median of about 0.75 of the measured value, and 0.6 to 1.15 for eight in ten. Most bulk selenides read about 0.7, as did Ge₂Sb₂Te₅, the best-measured film, while one laboratory's films and two Te-rich glasses mostly read high. It followed the changes among bulk Ge–Ga–Se glasses, but among like tellurides it did worse than assuming none. Other temperatures are unchecked, and many such glasses soften or crystallise below 600 K.", "cautions": ["Some of these results are doubtful; see the notes after them."], "at_300_k_w_per_m_k": 0.155, "along_x_y_and_z_at_300_k_w_per_m_k": [0.141, 0.146, 0.178], "by_temperature_w_per_m_k": {"100 K": 0.146, "150 K": 0.151, "200 K": 0.154, "250 K": 0.155, "300 K": 0.155, "400 K": 0.156, "500 K": 0.156, "600 K": 0.156}, "notes_on_the_results": {"cautions": ["In this cell, some interpolated modes away from Γ are imaginary, and are left out."]}}, "run_times": ["r²SCAN+rVV10 relaxation, perturbation theory and Allen–Feldman sums in our DFT code (100 atoms): 3,087 s on 16 vCPUs (AMD EPYC)."]}